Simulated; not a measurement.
{"formula": "BaMnNiP2", "space_group": "I-4m2", "property": "magnetic moments under pressure", "method": {"name": "r²SCAN, from cells of slightly less and more volume with the shape and atoms relaxed, at 0 K", "program": "dft", "known_error": "In our tests of r²SCAN on three strongly magnetic metals, the net moment's fall with pressure was within 12% of the measured one in two of them, but three times too small in YFe₂, and in 29 crystals whose d ln m/d ln V was 1 or more, another meta-GGA found no magnetic order in half, and typically differed by a factor of two in the rest."}, "notes": ["The remaining notes are on the crystal's structure and ground state.", "r²SCAN can give a metal moments that are too large, or that the real one lacks, and can choose the wrong order."], "values": {"log_moment_slope_with_log_volume": 0.94, "hydrostatic_bulk_modulus_GPa": 67.7}, "structure": {"cell": {"a": 3.93, "c": 12.578}, "sites": [["Ba", "2a", 0, 0, 0], ["Mn", "2c", 0, 0.5, 0.25], ["Ni", "2d", 0, 0.5, 0.75], ["P", "4e", 0, 0, 0.3469]], "relaxed_in": "r²SCAN", "starting_structure": "a calculated one from the Alexandria database"}, "ground_state": {"method": "r²SCAN", "program": "dft", "energy_above_hull_meV_per_atom": 42, "magnetic_order": "ferrimagnetic"}, "notes_on_the_results": {"notes": ["With 2% less and more volume (steps of 0.02 in ln V), and the shape and atoms relaxed, in the same magnetic order, the pressure changes by +1.41 and −1.29 GPa, which is a bulk modulus of 67.7 GPa. Each 1% of volume changes a by 0.32% and c by 0.36%.", "The integral of the spin density's size, which is 0.86 μB per atom, changes by −1.87% when squeezed and by +1.88% when stretched, so d ln m/d ln V is 0.94. The net moment changes by −0.001 and 0.000 μB per formula unit."]}, "run_times": {"this_property": ["r²SCAN relaxation in a fixed cell, 5 runs (5 atoms, 972 k-points, spin-polarised): from 14 s (1 step) to 18 s (3 steps) on 16 vCPUs (AMD EPYC), summing to 81 s."]}}